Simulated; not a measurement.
{"formula": "NiGeP", "space_group": "P2_1/c", "property": "Bader charges", "method": {"name": "r²SCAN, with Bader's analysis of the density", "program": "our DFT code", "known_error": "In our tests on over 100 crystals, our DFT code's and VASP's mean charges of an element differed by 0.01 e in the median, and by about 0.3 e at most, in perchlorates, where our DFT code's match a calculation with all the electrons."}, "notes": ["A Bader charge is not an oxidation state: in a salt it's usually smaller, and in an alloy it also counts how the atoms share the space.", "Our own script averages the atoms' charges, and gives any maximum of the density on a bond between two like atoms of a non-metal or metalloid to those atoms.", "Electrons between the atoms, as in an electride, count as an atom's unless the density has a maximum there."], "structure": {"cell": {"a": 5.874, "b": 5.784, "c": 5.875, "beta": 119.97}, "sites": [["Ni", "4e", 0.2251, 0.0132, 0.4936], ["Ge", "4e", 0.3382, 0.6333, 0.6784], ["P", "4e", 0.1588, 0.1293, 0.8201]], "relaxed_in": "r²SCAN", "starting_structure": "a calculated one from the Alexandria database"}, "values": {"mean_charges_e": {"Ni": -0.03, "Ge": 0.41, "P": -0.37}, "mean_basin_volumes_Å3": {"Ni": 11.3, "Ge": 15.3, "P": 16.6}}, "ground_state": {"method": "r²SCAN", "program": "our DFT code", "energy_above_hull_meV_per_atom": 47, "magnetic_order": "none"}, "run_times": {"this_property": ["Our DFT code, r²SCAN single point with Bader charges (12 atoms, 560 k-points): 19 s on 16 vCPUs (AMD EPYC)."]}}